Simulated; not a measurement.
{"formula": "C4H8CdO6", "space_group": "P2_1/c", "property": "Bader charges", "method": {"name": "r²SCAN+rVV10, with Bader's analysis of the density", "program": "our DFT code", "known_error": "In our tests on over 100 crystals, our DFT code's and VASP's mean charges of an element differed by 0.01 e in the median, and by about 0.3 e at most, in perchlorates, where our DFT code's match a calculation with all the electrons."}, "notes": ["Sites are numbered by element in the order of the structure's list, and are given only where an element's atoms differ by 0.05 e or more.", "A Bader charge is not an oxidation state: in a salt it's usually smaller, and in an alloy it also counts how the atoms share the space.", "Our own script averages the atoms' charges, and gives any maximum of the density on a bond between two like atoms of a non-metal or metalloid to those atoms.", "The remaining notes are on the crystal's structure and ground state.", "The gap in r²SCAN+rVV10 is typically 20 to 30% too narrow, by our tests."], "structure": {"cell": {"a": 7.572, "b": 12.256, "c": 7.812, "beta": 91.34}, "sites": [["Cd", "4e", 0.1746, 0.0907, 0.0783], ["H", "4e", 0.0377, 0.0052, 0.6751], ["H", "4e", 0.0209, 0.1078, 0.4009], ["H", "4e", 0.2406, 0.6239, 0.2318], ["H", "4e", 0.2957, 0.1635, 0.7611], ["H", "4e", 0.3169, 0.6753, 0.7585], ["H", "4e", 0.3652, 0.0444, 0.7913], ["H", "4e", 0.347, 0.6174, 0.037], ["H", "4e", 0.4165, 0.6795, 0.5615], ["C", "4e", 0.1375, 0.691, 0.5516], ["C", "4e", 0.3132, 0.7183, 0.6355], ["C", "4e", 0.3465, 0.661, 0.1595], ["C", "4e", 0.4838, 0.1338, 0.2459], ["O", "4e", 0.0211, 0.7391, 0.0195], ["O", "4e", 0.0635, 0.0428, 0.3404], ["O", "4e", 0.1124, 0.5907, 0.5135], ["O", "4e", 0.2572, 0.0905, 0.7963], ["O", "4e", 0.3708, 0.2073, 0.21], ["O", "4e", 0.4581, 0.0363, 0.1995]], "relaxed_in": "r²SCAN+rVV10", "starting_structure": "a measured one from the Crystallography Open Database"}, "values": {"mean_charges_e": {"Cd": 1.41, "H": 0.35, "C": 0.84, "O": -1.26}, "charges_of_unlike_sites_e": {"H1": 0.62, "H2": 0.64, "H3": 0.06, "H4": 0.64, "H5": 0.06, "H6": 0.64, "H7": 0.06, "H8": 0.05, "C1": 1.69, "C2": 0.01, "C3": 0.0, "C4": 1.67}, "mean_basin_volumes_Å3": {"Cd": 15.0, "H": 4.0, "C": 6.7, "O": 17.0}}, "ground_state": {"method": "r²SCAN+rVV10", "program": "our DFT code", "energy_above_hull_meV_per_atom": 73, "magnetic_order": "none"}, "notes_on_the_results": {"notes": ["The basins leave out 3% of the cell, where the density is under 0.001 electrons per bohr³."]}, "run_times": {"this_property": ["Our DFT code, r²SCAN+rVV10 single point with Bader charges (76 atoms, 60 k-points): 38 s on 16 vCPUs (AMD EPYC)."]}}